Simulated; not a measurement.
{"formula": "TiBr2", "space_group": "P-3m1", "property": "magnetic ground state among collinear orders", "method": {"name": "r²SCAN+U+rVV10 (U = 1.4 eV on Ti)", "program": "dft", "known_error": "On oxides and halides with a U in our tests, it told rightly whether a magnet has a net moment or is an antiferromagnet in 158 of 184, missed measured ordered moments by 0.3 μB on average, and gave an order to 10 of 11 that really have none. Its competing phases and elements may have used one too. Put on one zero, their energies agreed within 0.13 meV per atom in nine of ten, but about one magnetic run in fifty ended in another state."}, "notes": ["The moments are spins alone, and a site's is that within a sphere whose radius is about 0.4 of its atom's shortest bond.", "In our tests on five chlorides and bromides, the gap in r²SCAN with a U was up to 1.5 eV too narrow."], "caution": "Some of these results are doubtful; see the notes after them.", "values": {"magnetic_order": "antiferromagnetic", "kind_of_order_is_decided_in_this_method": true, "net_moment_μB_per_formula_unit": 0.0, "site_moments_μB": {"Ti": [1.61, -1.61]}, "list_of_orders": [{"order": "spins opposed in 2/3 of the Ti–Ti pairs at 3.92 Å, none at 6.17 Å and 2/3 at 6.79 Å", "energy_meV_per_magnetic_atom": -17.1}, {"order": "the ground state's order (spins opposed in 2/3 of the Ti–Ti pairs at 3.92 Å, all at 6.17 Å and 2/3 at 6.79 Å)", "energy_meV_per_magnetic_atom": -17.1}, {"order": "spins opposed in 2/3 of the Ti–Ti pairs at 3.92 Å, all at 6.17 Å and 1/3 at 6.79 Å", "energy_meV_per_magnetic_atom": -15.7}, {"order": "spins opposed in 2/3 of the Ti–Ti pairs at 3.92 Å, none at 6.17 Å and 1/3 at 6.79 Å", "energy_meV_per_magnetic_atom": -15.6}, {"order": "parallel spins", "energy_meV_per_magnetic_atom": 0}]}, "structure": {"cell": {"a": 3.894, "c": 6.214}, "sites": [["Ti", "1a", 0, 0, 0], ["Br", "2d", "1/3", "2/3", 0.2443]], "relaxed_in": "r²SCAN+U+rVV10 (U = 1.4 eV on Ti)", "starting_structure": "a calculated one from the Materials Project"}, "ground_state": {"method": "r²SCAN+U+rVV10", "program": "dft", "energy_above_hull_meV_per_atom": 0}, "notes_on_the_results": {"notes": ["By their coarse meshes of k-points, the list's energies can be several meV off.", "The lowest calculated mixture of competing phases rests on the fitted energy of Ti, with which that metal's compounds are usually off by 0.1 eV for each of its atoms, and seldom by over 0.3. Alloys and other metal-rich compounds of Ti are left out in r²SCAN+U+rVV10, and one of them might lower the mixture.", "Spins are opposed in 2/3 of the Ti–Ti pairs at 3.89 Å. The spins form alternating (011) layers, 3.0 Å apart.", "This is the lowest state found from seven collinear starts. The list's distances and energies, per Ti, are from rougher runs with fewer k-points, on the structure relaxed from parallel spins. With the two compared states relaxed and with the full k-points, this state lies 18.9 meV per Ti below parallel spins. The list leaves out further states, from +0.1 up.", "In its magnetic order, a distortion strains the crystal by up to 0.4%, which is averaged out in the structure that is given.", "The electrons with a U may settle in several states, and this is the lowest that a search found in this cell."]}}